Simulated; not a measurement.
{"property": "capture of carriers at a defect's level", "host": "monoclinic HfO₂", "formula": "HfO2", "space_group": "P2_1/c", "defect": "W on a site of Hf next to an interstitial O", "symbol": "W_Hf–O_i", "level": "(-2/-3)", "method": "Every value is calculated by DFT, and not measured, in our plane-wave PAW DFT code. Each is under its method's name: the screened hybrid HSE06; DD-r²SCAN, which is r²SCAN with a share of 1/ε∞ = 0.22 of unscreened exact exchange; the middle-range hybrid HISS; or plain r²SCAN, whose gap is too narrow. The cell has 144 sites, on r²SCAN's lattice, with one mean-value k-point and smooth cutoffs centred on 510 eV (HSE06 and HISS) and 540 eV (DD-r²SCAN and r²SCAN). Each charge's start came from a search of many sites, shapes and spins in r²SCAN and HSE06, on an earlier build, or from further HSE06 relaxations that bettered it. HSE06 relaxed those starts. To find two states that a downhill path joins, one charge's structure is then given the other charge and relaxed. Each method relaxed both states at those spins, and followed each along the line through the minima, with closed shells kept unpolarised. Lower electronic states were searched for at both minima's structures, and not at the other points. The points take a looser SCF tolerance than the default, which moved a test's energy by under 0.2 meV. Where the carrier leaves its orbital on the defect, the difference of the two curves is extended as a straight line. Levels have Kumagai and Oba's correction (Phys. Rev. B 89, 195205), and count from that method's own band edges. The ions beyond the cell are added, as a second vibration that a point charge displaces, to the relaxation energies, Huang–Rhys factors, light, barriers and cross-sections. Cross-sections follow Alkauskas, Yan and Van de Walle (Phys. Rev. B 90, 075202), on each method's anharmonic curves. All take HSE06's electron–phonon coupling with the bands within 26 meV of the edge, uncorrected for the cell's charge, and a point charge's Sommerfeld factor at HSE06's harmonic mean mass. That analysis is by our own code. There is no spin–orbit coupling, dispersion term, vibrational entropy or narrowing of the gap by vibrations.", "lab_check": {"result": "This kind missed most of the marks that were set before it was compared with measurements. Only its levels passed. The figures are HSE06's, mostly for Si, Ge and GaN, and no gate oxide or silicon nitride was checked.", "levels": "Passed in HSE06 and DD-r²SCAN, and missed in the other two. 55 of 57 were found, and missed by 0.13 eV on average (10% of the gap), and by up to 0.67. DD-r²SCAN's missed by 0.13, HISS's by 0.18 and r²SCAN's by 0.28. Differences within a host missed by 0.14 eV, which is 90% of their mean size, though those over 0.2 eV had the right sign in 93% of pairs. The only three in oxides (Ga₂O₃ and ZnO) were all about 0.4 eV too shallow (34 to 71% of their depth). HSE06's gaps of GaN and AlN are 8% too narrow, and the other hybrids' 5 to 16% too wide. Oxides' gaps may be further off.", "relaxation_energies": "Missed. 20 were too large by 0.17 eV on average (53% of the measured mean), as an offset and not a factor, and the other hybrids' were larger still. In GaN about 0.07 eV of that comes from how the measured ones are defined. Changes within a host were good to 28%, and those over 0.1 eV had the right sign in 96% of pairs. Ten phonon energies were 37% too low, largely as they leave out the ions beyond the cell.", "light": "Missed. All 16 energies were too low, by 0.45 eV on average (17%; DD-r²SCAN's missed by 12% and HISS's by 11%) and by up to 1.3 in ZnO, though changes over 0.2 eV within a host all had the right sign. Ten widths in GaN were within 11% on average, but their order was unreliable.", "cross_sections": "Missed badly. 30 of 44 got a value. The 16 that release under three times their relaxation energy were off by a median factor of 10, and by up to 10⁵. The other 14 were off by a median factor of about 6,000, and by up to 10¹⁰ or more, nearly all too low, as were all 7 at attractive centres.", "barriers": "Missed. The cross-sections' own had a value for only 11, which missed by 0.02 eV on average, or as much as their size. Of the 16 classical barriers on the curves, 8 were under 0.1 eV, and the rest were 0.12 to 2.3 eV. So a high barrier or a small cross-section here doesn't show that the real capture is slow."}, "known_error": "A random sample, of 69 levels of 25 defects, was repeated in HSE06 in a cell about twice as large, at one k-point. In gaps over 2 eV the levels moved by 0.3% of the gap on average, the relaxation energies by 1.5% of their mean and the barriers by 5% of theirs. In narrower gaps those were 1.3%, 7% and 27%, the last mostly in a few cases. Cross-sections typically moved under twofold, but at worst by over 10⁵ (in Ge). By the later, fuller set of those repeats, about one in nine distances between the minima, and one in seven Huang–Rhys factors, moved by 10% or more. Searching 26 crossings in all coordinates changed their barriers by about 20% of their mean, and lowered 5 by over 0.1 eV. In a small cell, VASP's HSE06 repeated 172 sums of the two relaxation energies to 0.3% of their mean in the wider gaps, and to 0.5% in the narrower. In one more it ended in another electronic state, and was 55% higher. A barrier that rests on an extended curve is rough. Searching 61 defects again, with three times the random moves, found a lower state at 7 of their 183 stable charges (4%).", "definitions": "Q is the mass-weighted distance along the straight line from the higher charge's minimum (x = 0) to the lower's (x = 1). A charge's relaxation energy is its energy at the other's structure above its own minimum. Its phonon energy is from the cell's curvature along Q about that minimum, and its Huang–Rhys factor counts the phonons in its relaxation. A barrier on the curves is the least classical energy at which the two states meet, with the carrier at its band's edge. Tunnelling or a crossing off the line can make a real activation energy far lower, and a repulsive centre's field adds to it. Marcus's is (released − λ)²/4λ, for the mean relaxation energy λ, where the two are within twofold. A capture is inverted if it releases more than the final charge's relaxation energy. Light's energies are vertical ones, between the level and that band's edge. They're given where they lie in the gap and both charges keep the carrier on the defect, and don't show that it glows. A width is at half height, for a Gaussian. It takes one vibration along the line for all those in the cell, and so is narrower than they would give wherever soft and stiff ones both take part. A cross-section is for direct capture by many phonons alone, into one final structure, and is the coefficient over √(3kT/m), with the density-of-states mass. It leaves out capture through excited or hydrogen-like states, other vibrations, Auger capture and light, so a real one can be far larger. The carrier is taken to be in its band, though many oxides trap holes by themselves. A host's atom between the sites, with an empty site beside it, has sometimes just swung aside by about 1 Å, with its bonds whole. A small v is a vacancy.", "notes_with_values_in_HSE06_unless_they_name_another_method": ["In this host HSE06 traps a hole with no defect, about 0.11 eV from its band's edge. So a defect binds one only by as much as its level is deeper than that.", "Some of these results are doubtful; see the notes after them."], "band_gap_eV": {"HSE06": 5.72, "DD-r²SCAN": 6.58, "HISS": 6.58, "r²SCAN": 4.59}, "level_above_valence_band_eV": {"HSE06": 5.21, "DD-r²SCAN": 5.62, "HISS": 5.83, "r²SCAN": 4.44}, "distance_between_the_minima_u½Å": {"HSE06": 3.72, "DD-r²SCAN": 3.76, "HISS": 3.74, "r²SCAN": 3.61}, "longest_move_of_an_atom_Å": {"HSE06": 0.24, "DD-r²SCAN": 0.24, "HISS": 0.25, "r²SCAN": 0.24}, "part_of_each_relaxation_energy_from_ions_beyond_the_cell_eV": 0.28, "states": [{"charge": -2, "net_spin_μB": 2, "structure_in_HSE06": "One W lies on a 7-fold site of Hf, with 7 O at 1.98 to 2.28 Å. One O lies between the sites, with 3 Hf at 2.05 to 2.17 Å and 5 O at 2.37 to 2.60 Å. Those two atoms are 3.29 Å apart. Of the host's other atoms, these have drawn together: Hf–O from 3.73 to 2.67 Å.", "relaxation_energy_eV": {"HSE06": 1.47, "DD-r²SCAN": 1.52, "HISS": 1.57, "r²SCAN": 1.36}, "phonon_energy_meV": {"HSE06": 31, "DD-r²SCAN": 31, "HISS": 32, "r²SCAN": 30}, "Huang_Rhys_factor": {"HSE06": 41.0, "DD-r²SCAN": 43.0, "HISS": 43.0, "r²SCAN": 39.0}}, {"charge": -3, "net_spin_μB": 3, "structure_in_HSE06": "One O lies between the sites, with 3 Hf at 2.08 to 2.59 Å, 1 W at 2.10 Å and 4 O at 2.33 to 2.59 Å. One W lies on a 7-fold site of Hf, with 7 O at 2.02 to 2.62 Å. One O lies between the sites, with 3 Hf at 2.07 to 2.16 Å and 5 O at 2.37 to 2.59 Å. A 3-fold site of O is empty, 1.00 Å from the O, 2.02 Å from the W and 1.44 Å from the O.", "relaxation_is_a_rough_one_from_an_extended_curve_in": "HSE06 and r²SCAN", "relaxation_energy_eV": {"HSE06": 1.28, "DD-r²SCAN": 1.33, "HISS": 1.41, "r²SCAN": 1.05}, "phonon_energy_meV": {"HSE06": 25, "DD-r²SCAN": 26, "HISS": 27, "r²SCAN": 24}, "Huang_Rhys_factor": {"HSE06": 43.0, "DD-r²SCAN": 44.0, "HISS": 46.0, "r²SCAN": 35.0}}], "electron_capture": {"reaction": "W_Hf–O_i(-2) + e⁻ → W_Hf–O_i(-3)", "centre": "repulsive", "energy_released_eV": {"HSE06": 0.51, "DD-r²SCAN": 0.96, "HISS": 0.74, "r²SCAN": 0.14}, "barrier_on_the_curves_eV": {"DD-r²SCAN": 0.04}, "Marcus's_barrier_eV": {"HSE06": 0.14, "DD-r²SCAN": 0.04, "HISS": 0.09, "r²SCAN": 0.24}, "absorbed_light_that_frees_the_carrier_eV": {"HSE06": 1.97, "DD-r²SCAN": 2.49, "HISS": 2.31, "r²SCAN": 1.51}, "doubts_on_the_cross_section": "The coupling along the line is very weak, as it is where symmetry forbids it, so other vibrations, or a band just past the edge, may carry the capture.", "direct_multiphonon_cross_section_at_300_K_cm²": {"HSE06": 5e-23, "DD-r²SCAN": 3.3e-21, "HISS": 2.4e-22, "r²SCAN": "under 1e-24"}, "its_range_among_the_hybrids_in_decades": 1.8, "in_HSE06": {"coupling_eV_per_u½Å": 0.0014, "coupling_taken_at": "W_Hf–O_i(-3)", "Sommerfeld_factor_at_300_K": 0.00016, "coefficient_at_300_K_cm³_per_s": 4.6e-16, "cross_section_cm²": {"150 K": "under 1e-24", "450 K": 5.8e-22}, "its_activation_energy_near_300_K_eV": 0.17}}, "hole_capture": {"reaction": "W_Hf–O_i(-3) + h⁺ → W_Hf–O_i(-2)", "centre": "attractive", "energy_released_eV": {"HSE06": 5.21, "DD-r²SCAN": 5.62, "HISS": 5.83, "r²SCAN": 4.44}, "barrier_rests_on_an_extended_curve_in": "HSE06, DD-r²SCAN, HISS and r²SCAN", "barrier_on_the_curves_eV": {"HSE06": "over 2.5", "DD-r²SCAN": "over 2.5", "HISS": "over 2.5", "r²SCAN": "over 2.5"}, "Marcus's_barrier_eV": {"HSE06": "over 2.5", "DD-r²SCAN": "over 2.5", "HISS": "over 2.5", "r²SCAN": 2.17}, "emitted_light_eV": {"HSE06": 3.74, "DD-r²SCAN": 4.09, "HISS": 4.26, "r²SCAN": 3.08}, "its_width_at_0_K_eV": {"HSE06": 0.52, "DD-r²SCAN": 0.53, "HISS": 0.54, "r²SCAN": 0.51}, "doubts_on_the_cross_section": "In HSE06 the capture releases over three times its relaxation energy, where one vibration gives far too little, and other routes usually take over. An attractive centre often captures much faster through its hydrogen-like states.", "direct_multiphonon_cross_section_at_300_K_cm²": {"HSE06": "under 1e-24", "DD-r²SCAN": "under 1e-24", "HISS": "under 1e-24", "r²SCAN": "under 1e-24"}, "in_HSE06": {"coupling_eV_per_u½Å": 0.0045, "coupling_taken_at": "W_Hf–O_i(-3)", "Sommerfeld_factor_at_300_K": 45.0}}, "agreement_between_methods": {"the_level_lies": {"in the gap's upper half": "HSE06, DD-r²SCAN, HISS and r²SCAN"}, "the_lower_barrier_on_the_curves_is": {"the electron's": "HSE06, DD-r²SCAN, HISS and r²SCAN"}, "the_electron's_capture_is": {"not inverted": "HSE06, DD-r²SCAN, HISS and r²SCAN"}, "the_hole's_capture_is": {"inverted": "HSE06, DD-r²SCAN, HISS and r²SCAN"}, "range_of_λ_among_the_hybrids_as_percent_of_its_mean": 8}, "atoms_in_HSE06": {"orbital_that_takes_the_carrier": "By Löwdin's projections at x = 0.5 and one k-point, which can make like atoms differ, it has 61% on W1 (mostly d), and 2% on the half of the atoms that is furthest from the defect.", "bonds_and_near_distances_that_change_most_Å_from_-2_to_-3": ["O7–W1 2.182 → 2.617", "Hf1–O11 2.506 → 2.642", "O4–W1 2.089 → 2.196", "Hf5–O7 2.160 → 2.070", "Hf7–O2 2.101 → 2.012", "Hf6–O5 2.672 → 2.594"], "columns": "atom | place at x = 0, in Å from the defect's middle | move to x = 1, in Å | moments at x = 0 and 1, in μB | Bader charges likewise", "nearest_atoms": ["W1 | -0.17 0.04 -1.64 | 0.08 0.07 0.17 | 1.52 2.19 | 2.47 2.05", "O1 | 0.17 -0.04 1.64 | -0.03 -0.01 -0.01 | 0.01 0.04 | -1.34 -1.34", "O2 | 1.42 1.15 -1.23 | 0.23 -0.02 -0.07 | 0.04 0.09 | -1.32 -1.33", "O3 | 1.09 -1.15 -2.62 | -0.08 -0.06 0.05 | 0.06 0.06 | -1.29 -1.31", "Hf1 | 1.93 0.36 0.68 | -0.01 0.00 -0.01 | 0.02 0.10 | 2.75 2.70", "O4 | -1.70 -0.93 -0.60 | -0.07 -0.05 0.02 | 0.05 0.06 | -1.37 -1.40", "O5 | 0.86 -1.20 -0.30 | 0.06 -0.07 0.05 | 0.04 0.05 | -1.31 -1.32", "Hf2 | -0.49 -1.96 1.10 | -0.01 -0.02 0.00 | 0.01 0.02 | 2.75 2.74", "O6 | -0.81 1.54 -3.00 | -0.03 -0.01 0.02 | 0.05 0.05 | -1.38 -1.40", "Hf3 | -0.90 0.08 3.53 | 0.00 0.00 -0.01 | 0.00 0.00 | 2.76 2.76", "O7 | -1.33 -0.95 -3.20 | -0.11 -0.11 -0.17 | 0.04 0.05 | -1.38 -1.39", "O8 | -1.22 1.64 -0.40 | -0.01 0.02 0.03 | 0.02 0.04 | -1.39 -1.39", "O9 | -0.03 -1.76 3.27 | -0.01 -0.01 0.00 | 0.00 0.00 | -1.35 -1.35", "O10 | 1.24 2.23 1.26 | -0.02 -0.01 -0.01 | 0.00 0.00 | -1.35 -1.36", "Hf4 | 0.25 -2.03 -4.26 | -0.03 0.02 0.00 | 0.01 0.02 | 2.76 2.75", "Hf5 | -1.96 0.54 -4.62 | 0.00 -0.03 0.01 | 0.01 0.01 | 2.76 2.75", "Hf6 | 2.60 -2.38 -1.96 | -0.05 0.02 0.01 | 0.02 0.03 | 2.78 2.77", "Hf7 | 2.70 2.64 -1.97 | 0.05 0.02 -0.02 | 0.01 0.04 | 2.77 2.75", "O11 | 3.80 1.65 -0.39 | 0.13 0.05 -0.03 | 0.00 0.00 | -1.41 -1.41"]}, "curves_in_HSE06": {"columns": "x | Q in u½Å | the cell's energy in eV above its own minimum, of W_Hf–O_i(-2) | of W_Hf–O_i(-3). Brackets mark a point that the curve leaves out, as one charge's electrons are changing their state there or before it, and a dash one that wasn't obtained.", "points": ["-1.02 | -3.79 | 2.657 | –", "-0.80 | -2.97 | 1.448 | –", "-0.56 | -2.09 | 0.641 | –", "-0.32 | -1.18 | 0.181 | (1.161)", "0.00 | 0.00 | 0.000 | (0.933)", "0.25 | 0.93 | 0.092 | 0.563", "0.50 | 1.86 | 0.339 | 0.259", "0.75 | 2.79 | 0.711 | 0.066", "1.00 | 3.72 | 1.185 | 0.000", "1.37 | 5.08 | 2.012 | 0.144", "1.75 | 6.50 | (2.923) | 0.601", "2.14 | 7.96 | – | 1.398", "2.55 | 9.51 | – | 2.596"]}, "host_crystal": {"primitive_cell_Å": ["5.1136 0.0000 -0.0068", "0.0000 5.1816 0.0000", "-0.8647 0.0000 5.2237"], "supercell_matrix": [[-1, 2, -1], [1, 2, 1], [2, -1, -1]], "nearest_image_Å": 12.4, "means_over_directions_in_r²SCAN": {"optical_permittivity": 4.55, "static_permittivity": 17.6, "mean_longitudinal_optical_phonon_meV": 83}, "masses_of_one_band_and_valley_in_HSE06": {"electron": {"density_of_states": 1.6, "harmonic_mean": 1.3}, "hole": {"density_of_states": 3.1, "harmonic_mean": 2.7}}}, "notes_on_the_results": {"notes_with_values_in_HSE06_unless_they_name_another_method": ["In W_Hf–O_i(-2) the parts have moved apart."]}, "run_times": ["HSE06 relaxation and search for lower electronic states in our DFT code, 3 runs (145 atoms): 40 to 67 s each on one H100.", "HSE06 in our DFT code: both charges' relaxations, the points of both curves, and the searches for lower electronic states (145 atoms): 328 s on one H100.", "HSE06 relaxation of the perfect supercell, and band edges in the primitive cell, in our DFT code (144 atoms): 19 s on one H200.", "HSE06 electron–phonon couplings with the band edges in our DFT code (145 atoms): 208 s on one H100.", "DD-r²SCAN in our DFT code: both charges' relaxations, the points of both curves, and the searches for lower electronic states (145 atoms): 372 s on one H100.", "DD-r²SCAN relaxation of the perfect supercell, and band edges in the primitive cell, in our DFT code (144 atoms): 17 s on one H200.", "HISS in our DFT code: both charges' relaxations, the points of both curves, and the searches for lower electronic states (145 atoms): 359 s on one H100.", "HISS relaxation of the perfect supercell, and band edges in the primitive cell, in our DFT code (144 atoms): 49 s on one H200.", "r²SCAN in our DFT code: both charges' relaxations, the points of both curves, and the searches for lower electronic states (145 atoms): 1,966 s on 32 vCPUs (AMD EPYC 9755).", "r²SCAN relaxation of the perfect supercell, and band edges in the primitive cell, in our DFT code (144 atoms): 20 s on 32 vCPUs (AMD EPYC)."]}